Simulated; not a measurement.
{"material": "amorphous SiO₂/largely crystalline HfO₂ with an oxide layer of Tl, at 3.6×10¹⁴ cations/cm²", "family": "thinner and thicker dipole layers between amorphous silica and largely crystalline hafnia", "design": {"dopant": "Tl", "codopant": null, "share": 50, "cations": 4}, "added_cations_1e14_per_cm2": {"Tl": 3.63}, "method": "Learned potentials made this structure. NEP89 quenched the two films, and PET-MAD relaxed them, and then, with every mass set to 25 u, melted the middle of the stack at 5000 K, held it at 3200 K for 4.5 ps, cooled it to 1400 K in 9 ps and then to 100 K, and relaxed it. r²SCAN at 500 eV (PAW, Γ point, dipole correction) then relaxed it for up to 12 steps, towards 0.12 eV/Å. Atoms tagged 0 stayed where the potentials put them, and those tagged 2 moved as one body. The undoped stacks' and crystalline oxides' values were calculated beforehand in the DFT code, with the same PAW files. A threshold shift is the vacuum step of a blank, which is the same stack with a layer of HfO₂, less this stack's. The blank's layer has as many cations as this one. What HSE06 adds to the blank is taken from a blank with eight. No cell was tested for whether bonds still join the silica to the hafnia.", "check_against_measurements": "At this dose the method failed its check. With La, Al and Y, mean shifts from the blank were 0.165 V off, where predicting no shift gives 0.166, though the three came out in the measured order. From the stack with no layer, which wasn't the check's zero, they were 0.05 V off. The measured values were interpolated or scaled from other doses, and the other elements and quantities are unchecked at this one. No measured shift was compared for Tl.", "limits": "There is no silicon channel, gate metal or fixed charge, and the layer was put at the interface by hand. The potentials have no explicit long-range electrostatics. PET-MAD's energies favour large dipoles more than r²SCAN's do, so it probably exaggerates differences between layers. The slab's free faces can set its gap. The melt's height is fixed by an assumed volume for each oxide, which the added thickness mostly repeats.", "note": "This is one small glass. Its step scatters from glass to glass by 0.6 to 1.2 V, depending on the layer, so only the mean of many is a prediction. A state's shares are as the DFT code divides it among the atoms, and another division would give other shares.", "zero_of_the_shifts": "The blank only adds HfO₂ to HfO₂, which should shift nothing, yet its vacuum step lies 0.21 ± 0.05 V from that of the stack with no layer, for an unknown cause. So the zero of these shifts is unsure by about that much, and those from the blank were mostly more negative than the measured ones.", "threshold_shift_of_all_cells_V": {"mean": -0.675, "standard_error": 0.078, "cells": 127, "mean_from_the_stack_with_no_layer": -0.463}, "r2SCAN": {"vacuum_step_hafnia_less_silica_eV": 0.806, "slab_gap_eV": 2.708, "highest_filled_state_shares": {"O": 0.65, "Si": 0.0, "Hf": 0.05, "Tl": 0.3}, "lowest_empty_state_shares": {"O": 0.62, "Si": 0.3, "Hf": 0.0, "Tl": 0.08}, "threshold_shift_V": -2.056, "largest_force_left_eV_per_angstrom": 0.046, "dopants": {"Tl": {"effective_coordination_number": 4.7, "oxygen_bond_angstrom": 2.706, "share_of_its_oxygens_on_Si": 0.62, "share_of_its_oxygens_on_Hf": 0.48}}, "Si_O_Si_bridges": 45, "oxygens_on_one_Si": 6, "O_O_bonds": 0}, "structure_from_the_learned_potentials": {"cell_angstrom": [10.5, 10.5, 28.0], "elements": "O O Si O O O O O O Si Si Si Si O O Si O Si O O O Si Si O O Si O O Si O O O O Si O Si Si O O Si O O O O O O O O Si O O O Si O O O O Si Si Si Si O Si Si O O O O O Si O O Hf O O Hf O Hf Hf O O O Hf Hf O O Hf O Hf O Hf O O O Hf O Hf O O O O O Hf O O O O O O O O O O O O O O O O Hf O O Hf Hf O O O Hf O O Hf Hf O O O Hf O O Hf Hf O Hf Hf Hf Tl Tl Tl Tl O O", "tags": "110010010100100011101110111010101001111001101001011001010110000100111010212121212121211122222212111112212222111211112111111211222211222212212122111111", "positions_angstrom": [[7.912, 1.554, 11.826], [4.5, 8.208, 10.087], [0.344, 5.976, 6.301], [9.718, 9.804, 5.49], [4.33, 2.29, 10.18], [4.152, 6.838, 7.988], [7.251, 0.693, 5.374], [8.78, 4.24, 11.298], [0.529, 8.757, 7.608], [7.513, 7.92, 12.65], [0.458, 9.596, 8.98], [3.5, 6.407, 6.561], [4.409, 4.708, 12.162], [6.832, 5.11, 6.851], [0.654, 3.058, 8.033], [5.507, 4.121, 6.72], [6.972, 10.393, 9.854], [8.242, 6.381, 15.201], [7.96, 5.622, 9.246], [6.113, 8.684, 7.994], [1.607, 2.512, 10.299], [5.465, 3.367, 9.773], [8.768, 5.769, 10.657], [4.323, 5.068, 6.104], [0.113, 8.217, 12.424], [0.085, 8.138, 10.875], [3.039, 3.8, 11.892], [5.189, 3.599, 8.228], [0.464, 2.086, 9.289], [5.562, 2.706, 5.848], [3.898, 6.313, 12.082], [8.28, 10.356, 7.577], [7.853, 9.45, 12.221], [6.818, 10.139, 8.26], [4.544, 0.043, 5.458], [2.997, 2.375, 11.09], [4.084, 0.134, 12.615], [5.915, 7.807, 12.455], [9.662, 9.187, 9.928], [5.759, 1.071, 6.011], [3.595, 9.379, 7.608], [8.029, 6.754, 11.664], [6.984, 2.87, 9.868], [9.48, 6.137, 7.231], [2.931, 0.938, 11.791], [8.721, 3.647, 7.581], [3.735, 7.748, 5.599], [10.218, 6.516, 10.394], [0.486, 8.895, 5.974], [9.525, 2.17, 9.946], [9.654, 5.579, 15.197], [1.92, 6.02, 6.779], [4.563, 8.34, 8.412], [5.14, 3.923, 13.35], [1.916, 9.595, 5.529], [5.271, 4.644, 10.753], [0.292, 7.362, 5.405], [4.49, 7.833, 11.713], [7.09, 0.158, 11.455], [8.717, 0.44, 6.106], [3.476, 9.358, 5.98], [0.119, 4.393, 5.822], [10.071, 3.192, 6.816], [8.296, 2.757, 10.783], [9.642, 1.796, 6.104], [0.574, 0.648, 8.604], [3.693, 9.041, 12.497], [1.442, 8.677, 9.995], [5.578, 0.306, 12.002], [8.234, 5.179, 7.718], [8.047, 7.609, 14.154], [5.866, 0.78, 7.607], [6.575, 5.912, 21.099], [4.709, 1.527, 16.835], [4.826, 7.026, 20.808], [6.578, 0.322, 16.889], [6.574, 4.539, 22.572], [6.496, 5.413, 17.201], [1.327, 3.248, 22.2], [9.991, 6.239, 18.918], [3.077, 4.539, 22.57], [6.61, 1.454, 18.758], [8.326, 8.499, 22.195], [1.397, 1.966, 18.496], [1.328, 9.754, 20.613], [10.092, 8.764, 18.892], [4.825, 2.523, 14.912], [6.601, 1.534, 15.222], [3.075, 5.912, 21.097], [3.075, 9.789, 22.571], [10.076, 0.666, 21.095], [10.076, 4.542, 22.572], [3.076, 2.098, 22.626], [6.576, 7.348, 22.624], [1.315, 7.574, 18.409], [1.327, 4.503, 20.616], [9.955, 5.173, 17.255], [10.433, 3.391, 18.075], [8.162, 9.395, 17.116], [1.102, 0.884, 16.916], [4.758, 6.54, 16.985], [8.324, 4.504, 20.617], [8.326, 3.248, 22.199], [8.27, 6.775, 16.86], [10.076, 2.1, 22.624], [3.075, 7.348, 22.622], [4.826, 1.777, 20.809], [10.076, 7.351, 22.623], [0.661, 8.52, 16.669], [2.82, 3.408, 18.336], [6.499, 8.862, 19.039], [8.324, 9.753, 20.611], [10.07, 0.992, 19.035], [1.392, 5.854, 17.043], [8.629, 1.322, 16.953], [3.113, 0.996, 19.052], [8.325, 7.028, 20.808], [3.065, 6.283, 18.993], [8.094, 4.112, 17.54], [4.606, 2.331, 18.623], [5.274, 9.32, 16.884], [3.579, 3.897, 15.642], [10.065, 10.073, 17.349], [6.575, 0.663, 21.099], [4.049, 0.921, 14.024], [5.231, 4.05, 17.792], [10.075, 9.792, 22.565], [1.327, 8.498, 22.196], [4.825, 9.75, 20.614], [1.327, 1.78, 20.808], [8.17, 7.965, 18.704], [8.563, 2.43, 18.544], [4.827, 4.501, 20.614], [6.577, 2.098, 22.625], [6.576, 9.789, 22.57], [4.826, 8.496, 22.198], [6.965, 5.396, 15.208], [8.326, 1.779, 20.808], [3.075, 0.663, 21.1], [3.293, 5.05, 17.254], [1.325, 7.028, 20.807], [4.759, 8.05, 18.433], [10.075, 5.914, 21.1], [4.827, 3.247, 22.197], [2.122, 5.584, 9.733], [8.76, 2.494, 14.643], [2.921, 9.745, 15.908], [1.303, 7.114, 14.217], [2.904, 8.756, 18.316], [6.716, 6.342, 18.96]]}, "structure_after_r2SCAN": {"cell_angstrom": [10.5, 10.5, 28.0], "elements": "O O Si O O O O O O Si Si Si Si O O Si O Si O O O Si Si O O Si O O Si O O O O Si O Si Si O O Si O O O O O O O O Si O O O Si O O O O Si Si Si Si O Si Si O O O O O Si O O Hf O O Hf O Hf Hf O O O Hf Hf O O Hf O Hf O Hf O O O Hf O Hf O O O O O Hf O O O O O O O O O O O O O O O O Hf O O Hf Hf O O O Hf O O Hf Hf O O O Hf O O Hf Hf O Hf Hf Hf Tl Tl Tl Tl O O", "tags": "110010010100100011101110111010101001111001101001011001010110000100111010212121212121211122222212111112212222111211112111111211222211222212212122111111", "positions_angstrom": [[7.848, 1.634, 11.806], [4.451, 8.281, 10.065], [0.344, 5.976, 6.301], [9.718, 9.804, 5.49], [4.379, 2.34, 10.212], [4.152, 6.838, 7.988], [7.251, 0.693, 5.374], [8.787, 4.299, 11.286], [0.529, 8.757, 7.608], [7.472, 8.022, 12.586], [0.458, 9.596, 8.98], [3.5, 6.407, 6.561], [4.388, 4.818, 12.132], [6.832, 5.11, 6.851], [0.654, 3.058, 8.033], [5.507, 4.121, 6.72], [6.936, 10.459, 9.833], [8.105, 6.606, 15.172], [7.956, 5.656, 9.231], [6.113, 8.684, 7.994], [1.641, 2.576, 10.244], [5.484, 3.434, 9.78], [8.741, 5.823, 10.656], [4.323, 5.068, 6.104], [-0.02, 8.303, 12.413], [0.019, 8.187, 10.875], [3.04, 3.871, 11.849], [5.189, 3.599, 8.228], [0.473, 2.092, 9.296], [5.562, 2.706, 5.848], [3.839, 6.406, 12.017], [8.28, 10.356, 7.577], [7.828, 9.533, 12.138], [6.818, 10.139, 8.26], [4.544, 0.043, 5.458], [3.011, 2.434, 11.068], [4.037, 0.229, 12.604], [5.878, 7.895, 12.386], [9.625, 9.196, 9.868], [5.759, 1.071, 6.011], [3.595, 9.379, 7.608], [7.978, 6.817, 11.63], [7.015, 2.97, 9.833], [9.48, 6.137, 7.231], [2.89, 0.981, 11.72], [8.721, 3.647, 7.581], [3.735, 7.748, 5.599], [10.19, 6.563, 10.396], [0.486, 8.895, 5.974], [9.548, 2.198, 9.981], [9.5, 5.786, 15.164], [1.92, 6.02, 6.779], [4.563, 8.34, 8.412], [5.117, 4.093, 13.338], [1.916, 9.595, 5.529], [5.26, 4.733, 10.722], [0.292, 7.362, 5.405], [4.437, 7.929, 11.698], [7.036, 0.243, 11.432], [8.717, 0.44, 6.106], [3.476, 9.358, 5.98], [0.119, 4.393, 5.822], [10.071, 3.192, 6.816], [8.301, 2.814, 10.782], [9.642, 1.796, 6.104], [0.574, 0.648, 8.604], [3.651, 9.13, 12.491], [1.412, 8.707, 10.026], [5.53, 0.365, 11.981], [8.234, 5.179, 7.718], [7.982, 7.81, 14.094], [5.866, 0.78, 7.607], [6.373, 6.257, 21.018], [4.489, 1.814, 16.791], [4.625, 7.37, 20.726], [6.383, 0.595, 16.87], [6.372, 4.884, 22.49], [6.301, 5.721, 17.131], [1.126, 3.593, 22.118], [9.787, 6.58, 18.855], [2.875, 4.884, 22.488], [6.404, 1.765, 18.701], [8.125, 8.844, 22.113], [1.198, 2.288, 18.434], [1.127, 10.099, 20.531], [9.906, 9.105, 18.83], [4.628, 2.743, 14.917], [6.412, 1.816, 15.2], [2.873, 6.257, 21.015], [2.874, 10.134, 22.49], [9.874, 1.01, 21.014], [9.874, 4.887, 22.49], [2.875, 2.443, 22.544], [6.375, 7.693, 22.542], [1.126, 7.896, 18.345], [1.126, 4.848, 20.534], [9.774, 5.467, 17.235], [10.226, 3.704, 18.057], [7.973, 9.688, 17.04], [0.896, 1.214, 16.847], [4.571, 6.842, 16.888], [8.123, 4.848, 20.535], [8.125, 3.593, 22.117], [8.109, 7.054, 16.794], [9.875, 2.445, 22.542], [2.874, 7.693, 22.54], [4.625, 2.122, 20.727], [9.875, 7.696, 22.541], [0.442, 8.802, 16.6], [2.622, 3.732, 18.244], [6.303, 9.187, 18.957], [8.123, 10.098, 20.53], [9.871, 1.305, 18.958], [1.199, 6.154, 16.997], [8.43, 1.63, 16.898], [2.912, 1.333, 18.975], [8.124, 7.373, 20.726], [2.895, 6.617, 18.902], [7.891, 4.409, 17.482], [4.399, 2.661, 18.571], [5.077, 9.613, 16.811], [3.367, 4.188, 15.536], [9.87, 10.391, 17.278], [6.374, 1.008, 21.017], [3.978, 1.107, 13.949], [5.036, 4.344, 17.673], [9.874, 10.136, 22.483], [1.126, 8.844, 22.114], [4.624, 10.095, 20.532], [1.126, 2.125, 20.727], [7.981, 8.288, 18.646], [8.362, 2.738, 18.489], [4.625, 4.846, 20.532], [6.375, 2.443, 22.543], [6.375, 10.134, 22.488], [4.625, 8.841, 22.116], [6.796, 5.674, 15.143], [8.124, 2.124, 20.726], [2.874, 1.008, 21.018], [3.106, 5.357, 17.149], [1.124, 7.373, 20.725], [4.56, 8.345, 18.36], [9.874, 6.259, 21.018], [4.625, 3.592, 22.116], [2.09, 5.658, 9.804], [8.535, 2.856, 14.654], [2.718, 10.054, 15.848], [1.175, 7.365, 14.325], [2.709, 9.082, 18.238], [6.513, 6.67, 18.873]]}, "run_times": ["melt and quench of 2 cells with the learned potential PET-MAD, 64 runs (150 atoms): 1,851 to 4,333 s each on 4 vCPUs (AMD EPYC, Intel Xeon).", "r²SCAN relaxation, 127 runs (150 atoms): 107 to 1,980 s each on 16 vCPUs (AMD EPYC, Intel Xeon).", "HSE06 single point, 4 runs (150 atoms): 478 to 861 s each on 16 vCPUs (AMD EPYC, Intel Xeon)."]}